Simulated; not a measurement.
{"formula": "Ba2Au3InSb4", "space_group": "P-4m2", "property": "relaxed structure and formation energy", "method": {"name": "r²SCAN+rVV10", "program": "dft"}, "notes": ["A learned potential took the relaxation's first steps, and DFT finished it. No distortion of lower symmetry was looked for, except any that an order of spins or orbitals brings, so the crystal may be unstable against one.", "The values with spin–orbit coupling rest on a further run, with no atom moved. All the others leave it out.", "The hull is built from a list of measured and predicted phases of these elements, in the same method. Most of those were relaxed by a learned potential and then loosely by DFT, which in a few left the potential's cell as it was.", "In our tests the cohesive energies of 22 transition metals missed by 0.4 eV per atom on average, and a compound carries its elements' errors in proportion.", "The states at the Fermi level are averaged over about 0.1 eV.", "A label such as Au1 counts that element's sites, in the structure's order.", "The formation energy is relative to bcc Ba, fcc Au, fcc In and rhombohedral Sb.", "Our list of phases has no other structure of this formula, so none was compared."], "structure": {"cell": {"a": 5.021, "c": 10.934}, "sites": [["Ba", "2g", 0, 0.5, 0.2529], ["Au", "1a", 0, 0, 0], ["Au", "2g", 0, 0.5, 0.6174], ["In", "1b", 0.5, 0.5, 0], ["Sb", "1c", 0.5, 0.5, 0.5], ["Sb", "1d", 0, 0, 0.5], ["Sb", "2g", 0, 0.5, 0.8663]], "relaxed_in": "r²SCAN+rVV10", "before_relaxation": {"source": "a calculated one from the Alexandria database", "space_group": "P-4m2", "cell": {"a": 5.063, "c": 11.227}, "sites": [["Ba", "2g", 0, 0.5, 0.254], ["Au", "1a", 0, 0, 0], ["Au", "2g", 0, 0.5, 0.6207], ["In", "1b", 0.5, 0.5, 0], ["Sb", "1c", 0.5, 0.5, 0.5], ["Sb", "1d", 0, 0, 0.5], ["Sb", "2g", 0, 0.5, 0.8659]]}}, "values": {"formation_energy_eV_per_atom": -0.628, "energy_above_hull_meV_per_atom": 64, "cohesive_energy_eV_per_atom": 3.6, "band_gap_eV": 0.0, "states_at_fermi_level_per_eV_per_atom": 0.28, "unenhanced_sommerfeld_coefficient_mJ_per_K2_per_mol_of_atoms": 0.66, "density_g_per_cm3": 8.84, "volume_Å3_per_atom": 27.57, "magnetic_order": "none", "formation_energy_with_spin_orbit_eV_per_atom": -0.63, "band_gap_with_spin_orbit_eV": 0.0, "states_at_fermi_level_with_spin_orbit_per_eV_per_atom": 0.28, "dimensions_of_bonding": 3, "is_polar": false, "nearest_neighbours_Å": {"Au–Sb": 2.72, "In–Sb": 2.9, "Ba–Sb": 3.69}, "neighbours": {"Ba": "8 Sb (4 at 3.69 and 4 at 3.78 Å), 7 Au (2 at 3.74, 4 at 3.82 and 1 at 3.98 Å) and 2 In at 3.74 Å [1 more Sb at 4.23 Å]", "Au1": "4 Sb at 2.90 Å, 4 In at 3.55 Å and 4 Ba at 3.74 Å", "Au2": "5 Sb (1 at 2.72 and 4 at 2.82 Å) and 5 Ba (4 at 3.82 and 1 at 3.98 Å)", "In": "4 Sb at 2.90 Å, 4 Au at 3.55 Å and 4 Ba at 3.74 Å", "Sb1 and Sb2": "4 Au at 2.82 Å, 4 Sb at 3.55 Å and 4 Ba at 3.69 Å", "Sb3": "3 Au (1 at 2.72 and 2 at 2.90 Å), 2 In at 2.90 Å and 4 Ba at 3.78 Å [1 more Ba at 4.23 Å]"}, "lowest_mixture_of_other_formulas": [{"formula": "BaAu2Sb2", "space_group": "P2_1/m", "share_of_atoms": 0.5, "formation_energy_eV_per_atom": -0.668, "structure_is_from": "the Materials Project"}, {"formula": "BaAuSb", "space_group": "P6_3/mmc", "share_of_atoms": 0.3, "formation_energy_eV_per_atom": -1.061, "structure_is_from": "the Materials Project"}, {"formula": "InSb", "space_group": "F-43m", "share_of_atoms": 0.2, "formation_energy_eV_per_atom": -0.201, "structure_is_from": "the Materials Project"}], "energy_above_that_mixture_meV_per_atom": 64}, "notes_on_the_results": {"notes": ["No lower state came from starting with parallel spins."], "on_the_method": {"known_error": "On compounds with a large volume per atom in our tests, it missed measured formation enthalpies by 0.06 eV per atom and volumes by 1.7% on average. Its competing phases and elements may have used any of our builds. Put on one zero, their energies agreed within 0.13 meV per atom in nine of ten, but about one magnetic run in fifty ended in another state."}}, "run_times": {"relaxation_and_ground_state": ["The learned potential PET-MAD, first guess at the structure, which DFT may not use (10 atoms): 14 s on 4 vCPUs (Intel Xeon).", "r²SCAN+rVV10 single point, 5 runs (10 atoms): from 12 s (32 k-points, spin-polarised) to 28 s (294 k-points) on 4 vCPUs (Intel Xeon), summing to 91 s.", "r²SCAN+rVV10 relaxation (10 atoms, 128 k-points, 6 steps): 17 s on 16 vCPUs (AMD EPYC).", "r²SCAN+rVV10 single point with band energies (10 atoms, 192 k-points, bands at 102 k-points): 22 s on 16 vCPUs (AMD EPYC).", "r²SCAN+rVV10 single point with density of states (10 atoms, 64 k-points, 512-point k-mesh for the density of states): 12 s on 16 vCPUs (Intel Xeon).", "r²SCAN+rVV10+SOC single point with density of states (10 atoms, 64 k-points, 512-point k-mesh for the density of states): 32 s on 16 vCPUs (AMD EPYC).", "Together these used 29 vCPU-minutes."]}}